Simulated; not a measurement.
{"formula": "Zn5Se4S", "space_group": "R3m", "property": "point defect", "of": {"defect": "S vacancy"}, "method": {"name": "DD-RSH-CAM supercell at one k-point, with the atoms held where r²SCAN left them after a search in PBEsol, and corrected for its size", "program": "VASP 6.6.1, with our DFT code for the band gap and the permittivities, and pydefect 0.10.1 for the correction", "known_error": "Seven anion vacancies' levels were 0.2 eV from measured ones on average."}, "notes": ["Charges from +2 to −2 were calculated, in a supercell of 70 atoms whose images lie 10.5 Å apart. There, at one mean-value k-point, away from Γ, VASP relaxed 13 defect structures with PBEsol, and then, with r²SCAN, the best at each charge that the defect held. A relaxation stops, often at its first step in the second functional, once it is predicted to gain under 4 meV more in the first or 8 meV in the second, and that gain is counted. One that runs out of steps may have up to 50 meV left. The size correction (after Kumagai and Oba) uses a static permittivity of 9.3 to 9.4 by axis.", "Only the nearest neighbours are listed, so longer bonds may be left out.", "The remaining notes are on the crystal's structure and ground state.", "The gap in r²SCAN is typically 20 to 30% too narrow, by our tests."], "caution": "Some of these results are doubtful; see the notes after them.", "structure": {"cell": {"a": 3.967, "c": 48.6}, "sites": [["Zn", "3a", 0, 0, 0], ["Zn", "3a", 0, 0, 0.1978], ["Zn", "3a", 0, 0, 0.3956], ["Zn", "3a", 0, 0, 0.5988], ["Zn", "3a", 0, 0, 0.7968], ["Se", "3a", 0, 0, 0.1474], ["Se", "3a", 0, 0, 0.5484], ["Se", "3a", 0, 0, 0.7464], ["Se", "3a", 0, 0, 0.9495], ["S", "3a", 0, 0, 0.3476]], "relaxed_in": "r²SCAN", "starting_structure": "a calculated one from the Materials Project"}, "values": {"host_band_gap_eV": 3.08, "stable_charges": [2, 0, -2], "further_charges_may_be_stable": true, "transition_levels": [{"charges": "+2/0", "above_valence_band_eV": 1.7, "below_conduction_band_eV": 1.38}, {"charges": "0/-2", "above_valence_band_eV": 2.89, "below_conduction_band_eV": 0.19}]}, "ground_state": {"method": "r²SCAN", "program": "our DFT code", "energy_above_hull_meV_per_atom": 8, "magnetic_order": "none"}, "repeats": [{"of": "the study of a defect in DD-RSH-CAM", "report": ["Our DFT code repeated one DD-RSH-CAM run for each charge that counts, on the structure that was picked from VASP's runs, with its own PAW files. Counting from the valence-band top, it has (+2/0) at 1.61 eV (1.70 eV); (0/−2) at 2.84 eV (2.89 eV). VASP's values are in brackets. The gap, the step from the supercell's k-point to the true valence-band top and the permittivity weren't repeated. Our DFT code's orbitals weren't examined, so VASP's runs decide which states count."], "run_times": {"this_calculation": ["Our DFT code, DD-RSH-CAM single point, 6 runs (1 k-point): from 9.7 min (69 atoms, charged cell) to 25 min (69 atoms, spin-polarised, charged cell) on 16 vCPUs, summing to 1.8 h.", "pydefect, finite-size charge corrections, 4 runs: 2 to 3 s each on 4 vCPUs (AMD EPYC), summing to 10 s.", "Our DFT code, r²SCAN single point with band energies (10 atoms, 100 k-points, bands at 26 k-points): 17 s on 4 vCPUs (AMD EPYC).", "Together these used 29 vCPU-hours."]}}], "notes_on_the_results": {"notes": ["VASP then ran DD-RSH-CAM on six of the defect's structures and on the perfect cell, with the atoms held. Those are the states that were stable in r²SCAN or might become so, and the hybrid hasn't tested any other charge. The valence-band top is the perfect cell's highest level, moved by r²SCAN's step from its k-point to the true top, and the gap of 3.1 eV is DD-RSH-CAM's by our DFT code. DD-RSH-CAM's share of exact exchange falls from 100% at short range to 16% at long range, which is the inverse of the crystal's electronic permittivity, and is half way between at 0.4 Å.", "As the Fermi level rises through the gap, the defect's charge goes from +2 to 0, then −2. (+2/0) lies 1.70 eV above the valence-band top and 1.38 eV below the conduction-band bottom. It takes more than one electron at once (negative U), and there the charge +1 lies 0.30 eV higher. (0/−2) lies 2.89 eV above the valence-band top and 0.19 eV below the conduction-band bottom. It takes more than one electron at once, but there the charge −1 lies 0.02 eV higher, so near that a negative U isn't shown.", "Counting from the valence-band top, the study from r²SCAN's energies, in HSE06's gap of 2.5 eV, has (+2/0) at 1.28 eV; (0/−2) at 2.28 eV. That puts (+2/0) 1.17 eV and (0/−2) 0.17 eV below HSE06's conduction-band bottom.", "At a charge of +2, its 4 nearest Zn (at first 2.33 to 2.39 Å away) move about 0.65 Å outwards. At a charge of 0, its 4 nearest Zn (at first 2.33 to 2.39 Å away) move by up to 0.5 Å outwards and 0.6 Å inwards. At a charge of −2, one Zn atom nearby moves 1.1 Å towards the site, and then has 1 Zn at 2.42 Å and 2 Se at 2.62 Å, while 2 other Zn atoms move 0.7 to 0.9 Å.", "At a charge of −2, DD-RSH-CAM leaves a force of 0.8 eV/Å, net of any in the perfect cell, on an atom, so that state might gain up to some tenths of an eV by relaxing.", "That near the conduction-band bottom, and at so high a charge, (0/−2) may not lie in the gap at all, given the error of the correction for the cell's size."]}, "run_times": {"this_property": ["Our DFT code, r²SCAN DFPT permittivity and Born charges with their ground state (10 atoms, 100 k-points, further k-points of its own for the field's response): 42 s on 16 vCPUs (AMD EPYC).", "Our DFT code, RPA@r²SCAN dielectric matrix at one q-point with its ground state (10 atoms, 4 k-points, 921 empty bands, 150 eV screening cutoff): 14 s on 16 vCPUs (AMD EPYC).", "Our DFT code, DD-RSH-CAM single point (10 atoms, 49 k-points): 46 s on 16 vCPUs (AMD EPYC).", "Our DFT code, r²SCAN single point (10 atoms, 49 k-points): 9 s on 4 vCPUs (AMD EPYC).", "Our DFT code, HSE06 single point (10 atoms, 49 k-points): 25 s on 16 vCPUs (AMD EPYC).", "Our DFT code, r²SCAN single point with band energies (10 atoms, 100 k-points, bands at 4 k-points): 13 s on 4 vCPUs (AMD EPYC).", "Our DFT code, r²SCAN DFPT Γ-point phonons, permittivity and Born charges with their ground state (10 atoms, 100 k-points, further k-points of its own for the field's response): 76 s on 16 vCPUs (AMD EPYC).", "pydefect, finite-size charge corrections, 25 runs: 1 to 5 s each on 4 vCPUs, summing to 61 s.", "Its runs, timed or not, include those on the perfect crystal, and the semilocal search for the defect's structures."]}}